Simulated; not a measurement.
{"formula": "MgHgSi2P4", "space_group": "I-4", "property": "self-trapping of a carrier as a small polaron", "of": {"carrier": "hole"}, "method": {"name": "r²SCAN supercell at one k-point, searched from several distortions in PBEsol, with the carrier's self-interaction avoided by taking its energy from an orbital of the distorted, neutral cell and its forces from a run with a twentieth of it", "program": "VASP 6.6.1, with our DFT code for the permittivities", "known_error": "In 34 cases in oxides and halides, of which only three were free holes, it agreed with measurement on whether a carrier traps itself."}, "notes": ["Only a few of the crystal's bonds and sites were distorted, so a trap elsewhere isn't ruled out.", "The values leave out spin–orbit coupling.", "The remaining notes are on the crystal's structure and ground state.", "The gap in r²SCAN is typically 20 to 30% too narrow, by our tests."], "caution": "Some of these results are doubtful; see the notes after them.", "values": {"trapping_energy_eV": 0.0}, "structure": {"cell": {"a": 5.675, "c": 10.427}, "sites": [["Mg", "2a", 0, 0, 0], ["Hg", "2c", 0, 0.5, 0.25], ["Si", "2b", 0, 0, 0.5], ["Si", "2d", 0, 0.5, 0.75], ["P", "8g", 0.2064, 0.7467, 0.6231]], "relaxed_in": "r²SCAN", "starting_structure": "a calculated one from the Open Quantum Materials Database"}, "ground_state": {"method": "r²SCAN", "program": "our DFT code", "energy_above_hull_meV_per_atom": 0, "magnetic_order": "none"}, "notes_on_the_results": {"notes": ["The supercell has 48 atoms, and its images lie 10.4 Å apart. In that cell, at one mean-value k-point, away from Γ, VASP relaxed one starting distortion with PBEsol, in which it never bound the hole, and then that one with r²SCAN. In r²SCAN, at that k-point, the undistorted cell's highest filled orbital is 74% on P and 20% on Hg, counting only what lies within spheres about the atoms.", "No self-trapped hole was found. From the likeliest starting structure it spread too far to count as localised in both functionals, even when the forces that it exerts on the atoms were artificially increased. So the trapping energy is given as 0. A large polaron, wider than the cell, isn't ruled out.", "A starting distortion around a single atom was calculated for P, and for no other element. The valence-band top is mixed with Hg's 5d levels, which r²SCAN puts too high. That favours a free hole, so a hole that would trap itself may have been missed."]}, "run_times": {"this_property": ["Our DFT code, r²SCAN single point (8 atoms, 4×4×4 k-mesh): 7 s on 4 vCPUs (AMD EPYC).", "Our DFT code, r²SCAN DFPT Γ-point phonons, permittivity and Born charges with their ground state (8 atoms, 5×5×5 k-mesh, further k-points of its own for the field's response): 32 s on 16 vCPUs (AMD EPYC).", "pydefect, finite-size charge corrections: 3 s on 4 vCPUs (AMD EPYC)."]}}